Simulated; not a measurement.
{"formula": "Nb5V3S20", "space_group": "Cm", "property": "Bader charges", "method": {"name": "r²SCAN+rVV10, with Bader's analysis of the density", "program": "our DFT code", "known_error": "In our tests on over 100 crystals, our DFT code's and VASP's mean charges of an element differed by 0.01 e in the median, and by about 0.3 e at most, in perchlorates, where our DFT code's match a calculation with all the electrons."}, "notes": ["Sites are numbered by element in the order of the structure's list, and are given only where an element's atoms differ by 0.05 e or more.", "A Bader charge is not an oxidation state: in a salt it's usually smaller, and in an alloy it also counts how the atoms share the space.", "Our own script averages the atoms' charges, and gives any maximum of the density on a bond between two like atoms of a non-metal or metalloid to those atoms.", "Electrons between the atoms, as in an electride, count as an atom's unless the density has a maximum there.", "The remaining notes are on the crystal's structure and ground state.", "r²SCAN+rVV10 can give a metal moments that are too large, or that the real one lacks, and can choose the wrong order."], "caution": "The crystal's structure or ground state is in some doubt; see the notes after the results.", "values": {"mean_charges_e": {"Nb": 1.88, "V": 1.51, "S": -0.7}, "charges_of_unlike_sites_e": {"Nb1": 1.87, "Nb2": 1.95, "Nb3": 1.87, "Nb4": 1.87, "S1": -0.96, "S2": -0.89, "S3": -0.38, "S4": -0.34, "S5": -0.88, "S6": -0.95, "S7": -0.94, "S8": -0.38, "S9": -0.33, "S10": -0.88, "S11": -0.9, "S12": -0.34, "S13": -0.39, "S14": -0.93, "S15": -0.95}, "mean_basin_volumes_Å3": {"Nb": 11.7, "V": 9.3, "S": 22.5}}, "structure": {"cell": {"a": 17.664, "b": 6.732, "c": 10.134, "beta": 116.93}, "sites": [["Nb", "2a", 0.0008, 0, -0.0004], ["Nb", "2a", 0.133, 0, 0.5534], ["Nb", "2a", 0.5, 0, 0], ["Nb", "4b", 0.4159, 0.249, 0.2753], ["V", "2a", 0.6303, 0, 0.5452], ["V", "4b", 0.2916, 0.2672, 0.7397], ["S", "2a", 0.0193, 0, 0.2698], ["S", "2a", 0.217, 0, 0.8049], ["S", "2a", 0.297, 0, 0.1573], ["S", "2a", 0.352, 0, 0.3837], ["S", "2a", 0.3835, 0, 0.7322], ["S", "2a", 0.5209, 0, 0.2741], ["S", "2a", 0.7118, 0, 0.7988], ["S", "2a", 0.7975, 0, 0.1576], ["S", "2a", 0.853, 0, 0.3839], ["S", "2a", 0.888, 0, 0.7247], ["S", "4b", 0.0303, 0.2524, 0.548], ["S", "4b", 0.0642, 0.2506, 0.8924], ["S", "4b", 0.1191, 0.2504, 0.1189], ["S", "4b", 0.2067, 0.2534, 0.4821], ["S", "4b", 0.3967, 0.2508, 0.0041]], "relaxed_in": "r²SCAN+rVV10", "starting_structure": "a calculated one from the Materials Project"}, "ground_state": {"method": "r²SCAN+rVV10", "program": "our DFT code", "energy_above_hull_meV_per_atom": 0, "magnetic_order": "antiferromagnetic"}, "notes_on_the_results": {"notes": ["The remaining notes are on the crystal's structure and ground state.", "The ground state's bands, in r²SCAN+rVV10, touch or overlap only slightly, and that functional can close a real gap."]}, "run_times": {"this_property": ["Our DFT code, r²SCAN+rVV10 single point with Bader charges (56 atoms, 96 k-points, spin-polarised): 31 min on 16 vCPUs (AMD EPYC)."]}}